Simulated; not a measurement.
{"formula": "AgSbS2", "space_group": "C2/c", "property": "surface energy and band edges", "of": {"face": "(1 0 1)", "termination": "half a plane of Ag, with S at 0.79 Å beneath it as cut"}, "method": {"name": "r²SCAN on a slab, with HSE06 for the band edges that are marked so", "program": "dft", "known_error": "In our tests on ten faces, ionisation energies were on average 0.4 eV off in HSE06 and 0.8 in r²SCAN, and up to 1.1 and 1.7 too low (MgO), and seven faces' affinities 0.3 and 0.4 eV off on average, and up to 0.9 and 1.2; the surface energy is untested."}, "notes": ["The cut leaves half of one plane on each side, and a face that ends in a whole plane can have very different values.", "The cut breaks 4.4 Ag–S (2.55 to 2.63 Å) bonds per nm², besides 4.4 Ag–S (3.07 Å) and 4.4 Sb–S (3.31 Å) contacts, for the two new faces together.", "The slab is bare and stoichiometric. A learned potential (PET-OMat) chose its cut and starting positions, from which r²SCAN relaxed it, with its middle held. A reconstruction may have been missed.", "The values leave out spin–orbit coupling.", "The remaining notes are on the crystal's structure and ground state.", "r²SCAN puts Cu's and Ag's filled d levels too high, so such a compound's gap is typically 0.6 to 1.1 eV too narrow, and can close."], "caution": "Some of these results are doubtful; see the notes after them.", "structure": {"cell": {"a": 12.797, "b": 4.626, "c": 13.273, "beta": 98.65}, "sites": [["Ag", "4a", 0, 0, 0], ["Ag", "4e", 0, 0.4914, 0.25], ["Sb", "8f", 0.2452, 0.0246, 0.8723], ["S", "8f", 0.1088, 0.3074, 0.4142], ["S", "8f", 0.1439, 0.1524, 0.699]], "relaxed_in": "r²SCAN", "starting_structure": "a calculated one from the Materials Project", "slab": {"atoms": 160, "thickness_A": 21.2, "surface_cell": {"a": 9.25, "b": 19.78, "gamma": 90.0}}}, "values": {"surface_energy_J_per_m2": 0.24, "ionisation_energy_eV": 5.14, "electron_affinity_eV": 3.54, "ionisation_energy_hse06_eV": 5.47, "electron_affinity_hse06_eV": 3.35, "gap_at_face_eV": 1.6, "tensile_surface_stress_averaged_over_directions_N_per_m": 0.2, "outer_atoms_move_out_from_slab_middle_A": {"Ag": -0.99}}, "ground_state": {"method": "r²SCAN", "program": "dft", "energy_above_hull_meV_per_atom": 0, "magnetic_order": "none"}, "notes_on_the_results": {"notes": ["Relaxing moves Ag atoms by up to 1.1 Å, so the values are of a face that has rearranged, and may no longer end as it was cut.", "The remaining notes are on the crystal's structure and ground state.", "The crystal's relaxation began in space group Cc with 16 atoms in the primitive cell, and ended within 0.03 Å of the higher symmetry of space group C2/c.", "Learned potentials relaxed some other structures of this formula and put them higher, and DFT didn't calculate them, so one may still be lower."]}, "run_times": {"this_property": ["The learned potential PET-OMat, first guess at the structure, which DFT may not use (16 atoms): 12 s on 4 vCPUs (Intel Xeon).", "The learned potential PET-OMat, screening and relaxations of candidate slabs, 3 runs (at most 128 atoms): from 1.9 min (1 face) to 11 min (17 faces) on 16 vCPUs (Intel Xeon), summing to 16 min.", "r²SCAN relaxation in a fixed cell, 6 runs (cell with vacuum): from 58 s (64 atoms, 4 k-points, 7 steps) to 2.8 min (160 atoms, 2 k-points, 6 steps) on 16 vCPUs (Intel Xeon), summing to 11 min.", "r²SCAN single point, 10 runs: from 21 s (64 atoms, 2 k-points, cell with vacuum) to 4.2 min (160 atoms, 6 k-points, cell with vacuum) on 16 vCPUs (Intel Xeon), summing to 12 min.", "r²SCAN single point, 2 runs (16 atoms): 39 s (45 k-points) and 44 s (54 k-points) on 4 vCPUs (Intel Xeon).", "r²SCAN single point with band energies, 3 runs (cell with vacuum): from 4.0 min (96 atoms, 5 k-points, bands at 13 k-points) to 8.1 min (160 atoms, 6 k-points, bands at 10 k-points) on 16 vCPUs (Intel Xeon), summing to 16 min.", "r²SCAN single point with band energies, 2 runs (16 atoms, bands at 1 k-point): 19 s (24 k-points) and 21 s (30 k-points) on 4 vCPUs (Intel Xeon).", "HSE06 single point with band energies (16 atoms, 30 k-points, bands at 4 k-points): 58 s on 16 vCPUs (AMD EPYC).", "HSE06 single point, 3 runs (cell with vacuum): from 2.6 min (64 atoms, 2 k-points) to 4.4 min (96 atoms, 2 k-points) on 16 vCPUs (Intel Xeon), summing to 11 min.", "Together these used 18 vCPU-hours.", "These runs were for 3 cuts of its faces together."]}}